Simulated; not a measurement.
{"formula": "SnP2", "space_group": "Pa-3", "property": "band gap", "method": {"name": "HSE06, without phonons or spin–orbit coupling, but for the values that name the coupling", "program": "dft", "known_error": "In our tests HSE06 closed several narrow gaps, of up to 0.3 eV, and an optical one of 0.75 eV. A zero can also be false where the real crystal has a lower symmetry."}, "structure": {"cell": {"a": 6.322}, "sites": [["Sn", "4a", 0, 0, 0], ["P", "8c", 0.4023, 0.4023, 0.4023]], "relaxed_in": "r²SCAN", "starting_structure": "a guess, made by putting other elements into another crystal's structure, and relaxing or resizing it with learned potentials"}, "values": {"band_gap_eV": 0.0, "band_gap_with_spin_orbit_eV": 0.0}, "ground_state": {"method": "r²SCAN", "program": "dft", "energy_above_hull_meV_per_atom": 4, "band_gap_eV": 0.0, "band_gap_with_spin_orbit_eV": 0.0, "magnetic_order": "none"}, "notes_on_the_results": {"notes": ["The valence and conduction bands overlap, by at least 0.54 eV.", "When HSE06 is made self-consistent with spin–orbit coupling, any gap is still under 0.05 eV."]}, "run_times": {"this_property": ["HSE06 single point with band energies (12 atoms, 54 k-points, bands at 2 k-points): 18 s on 16 vCPUs (AMD EPYC).", "HSE06+SOC single point with band energies (12 atoms, 54 k-points, bands at 1 k-point): 77 s on 16 vCPUs (AMD EPYC).", "Together these used 25 vCPU-minutes."]}}